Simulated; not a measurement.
{"formula": "C21H40N8O11", "space_group": "P1", "property": "refractive index and optical absorption", "method": {"name": "r²SCAN+rVV10 by independent particles, moved to HSE06's gap, without excitons, local fields, phonons or spin–orbit coupling", "program": "dft", "known_error": "In our tests on three crystals of molecules or rare-gas atoms the refractive index was 6 to 9% too high, partly because their relaxed cells are denser than the measured ones."}, "notes": ["The onsets rest on HSE06's gap, which is too narrow in such crystals, and leave out excitons, which lower a real edge and so take back much of that error, or reverse it. In our two tests, that gap lay 0.3 and 0.4 eV above the measured edge of absorption.", "Coordinates of k are in the reciprocal axes of the conventional cell.", "The remaining notes are on the crystal's structure and ground state.", "In a crystal of molecules, the gap in r²SCAN+rVV10 was typically 35 to 45% narrower than by G₀W₀ in our tests."], "structure": {"cell": {"a": 7.437, "b": 8.992, "c": 10.314, "alpha": 86.31, "beta": 78.66, "gamma": 79.66}, "sites": [["C", "1a", 0, 0, 0], ["C", "1a", -0.007, 0.6108, 0.3352], ["C", "1a", 0.1513, 0.6359, 0.5136], ["C", "1a", 0.1747, 0.5912, 0.6525], ["C", "1a", 0.3104, 0.2122, 0.136], ["C", "1a", 0.3247, 0.2358, 0.3757], ["C", "1a", 0.3799, 0.5867, 0.9864], ["C", "1a", 0.3837, 0.1331, 0.2563], ["C", "1a", 0.4008, 0.3237, 0.9129], ["C", "1a", 0.4465, 0.9215, 0.6554], ["C", "1a", 0.4792, 0.4712, 0.8853], ["C", "1a", 0.4753, 0.2206, 0.7949], ["C", "1a", 0.4813, 0.3284, 0.3583], ["C", "1a", 0.6032, 0.9709, 0.7103], ["C", "1a", 0.6546, 0.2107, 0.3141], ["C", "1a", 0.6929, 0.0009, 0.1561], ["C", "1a", 0.7334, 0.8337, 0.7526], ["C", "1a", 0.8345, 0.5351, 0.3129], ["C", "1a", 0.9059, 0.9802, 0.1434], ["C", "1a", 0.9411, 0.7806, 0.3113], ["C", "1a", 0.9459, 0.156, 0.9427], ["H", "1a", -0.0082, 0.2804, 0.7729], ["H", "1a", 0.0522, 0.7519, 0.1163], ["H", "1a", 0.0495, 0.5586, 0.7131], ["H", "1a", 0.1087, -0.0169, 0.5996], ["H", "1a", 0.1197, 0.5694, 0.2639], ["H", "1a", 0.1447, 0.1073, 0.7788], ["H", "1a", 0.1512, 0.9745, 0.9912], ["H", "1a", 0.2116, 0.6849, 0.6981], ["H", "1a", 0.1865, 0.302, 0.3777], ["H", "1a", 0.2495, 0.3481, 0.9213], ["H", "1a", 0.2875, 0.4941, 0.6493], ["H", "1a", 0.3214, 0.1663, 0.4665], ["H", "1a", 0.3285, 0.0273, 0.2745], ["H", "1a", 0.4308, 0.7378, 0.1085], ["H", "1a", 0.4039, 0.81, 0.501], ["H", "1a", 0.4554, 0.5177, 0.7886], ["H", "1a", 0.4663, 0.4172, 0.2814], ["H", "1a", 0.4873, 0.381, 0.4491], ["H", "1a", 0.5337, 0.0328, 0.9132], ["H", "1a", 0.5759, 0.2364, 0.0461], ["H", "1a", 0.6287, 0.6265, 0.0232], ["H", "1a", 0.6288, 0.4497, 0.8827], ["H", "1a", 0.6327, 0.8494, 0.4899], ["H", "1a", 0.6651, 0.7755, 0.8392], ["H", "1a", 0.6815, 0.0322, 0.6301], ["H", "1a", 0.7064, 0.151, 0.3988], ["H", "1a", 0.7043, 0.581, 0.378], ["H", "1a", 0.7223, 0.3272, 0.6242], ["H", "1a", 0.7664, 0.2578, 0.25], ["H", "1a", 0.7804, 0.7552, 0.6719], ["H", "1a", 0.8556, 0.8691, 0.7763], ["H", "1a", 0.8166, 0.5509, 0.2103], ["H", "1a", 0.875, 0.4336, 0.9833], ["H", "1a", 0.868, 0.4145, 0.3352], ["H", "1a", 0.9146, 0.2292, 0.5786], ["H", "1a", 0.9444, 0.0597, 0.2038], ["H", "1a", 0.9638, 0.9178, 0.9399], ["H", "1a", 0.9539, 0.4995, 0.5244], ["H", "1a", 0.998, 0.5591, 0.9732], ["H", "1a", 0.9891, 0.9691, 0.4933], ["O", "1a", 0.0215, 0.0404, 0.5481], ["O", "1a", 0.1426, 0.2356, 0.1356], ["O", "1a", 0.2068, 0.6182, 0.0087], ["O", "1a", 0.2459, 0.7207, 0.4413], ["O", "1a", 0.2828, 0.9382, 0.7173], ["O", "1a", 0.4798, 0.2743, 0.6808], ["O", "1a", 0.6243, 0.9237, 0.0896], ["O", "1a", 0.8145, 0.2479, 0.0019], ["O", "1a", 0.8587, 0.8676, 0.4012], ["O", "1a", 0.8544, 0.332, 0.6053], ["O", "1a", 0.8786, 0.54, 0.9591], ["N", "1a", 0.0226, 0.5775, 0.4687], ["N", "1a", 0.0435, 0.189, 0.8255], ["N", "1a", 0.4399, 0.2535, 0.0363], ["N", "1a", 0.4867, 0.6513, 0.0472], ["N", "1a", 0.4986, 0.8564, 0.5393], ["N", "1a", 0.532, 0.0732, 0.819], ["N", "1a", 0.587, 0.1044, 0.2396], ["N", "1a", 0.9756, 0.8269, 0.1854]], "relaxed_in": "r²SCAN+rVV10", "starting_structure": "a measured one from the Crystallography Open Database"}, "values": {"refractive_index_at_long_wavelengths": 1.6, "electronic_permittivity": 2.56, "refractive_index_at_589_nm": 1.62, "refractive_index_at_589_nm_by_polarisation": {"at 36° from b": 1.59, "at 32° from a": 1.61, "at 45° from c": 1.65}, "birefringence_at_long_wavelengths": 0.062, "birefringence_at_589_nm": 0.067, "abbe_number": 53, "onset_of_direct_absorption_at_1_per_μm_eV": 5.95, "onset_above_band_gap_eV": 0.01, "onset_of_direct_absorption_at_10_per_μm_eV": 6.0, "direct_absorption_at_589_nm_per_μm": 0, "efficiency_of_an_ideal_solar_cell_0.5_μm_thick_by_direct_absorption_percent": 0.0}, "ground_state": {"method": "r²SCAN+rVV10", "program": "dft", "energy_above_hull_meV_per_atom": 109, "magnetic_order": "none"}, "notes_on_the_results": {"notes": ["Every transition is moved up by 1.17 eV, which makes the least direct gap 5.95 eV, as in HSE06. That is also its band gap, to within 0.02 eV.", "The transition across r²SCAN+rVV10's least direct gap, at the zone-boundary point k = (0, 0.5, 0), is forbidden or nearly so: its Kane energy 2|p|²/m is under 0.01 eV. The first transition at that point whose mean Kane energy is 1 eV or more lies 1.18 eV higher. But absorption is strong just above that gap, so the transition across the least direct gap doesn't describe the edge.", "Some polarisation reaches 1 per μm at 5.95 eV, and at 6.32 eV all of them do, a spread of 0.37 eV. The first polarisation lies at 52° from c and the last at 20° from a, 85° apart. In between, the strongest absorption falls back to 0.03 per μm, at 6.14 eV.", "Up to 13 eV, the mean ε₂, smoothed by 0.1 eV, has peaks of 0.68 at 6.4 eV, 2.6 at 7.2 eV and 1.8 at 9.4 eV.", "The remaining notes are on the crystal's structure and ground state.", "Its volume ends 5% smaller than in the measured structure from which it began. The calculation leaves out thermal and zero-point expansion."]}, "run_times": {"this_property": ["HSE06 single point with band energies (80 atoms, 12 k-points, bands at 7 k-points): 69 s on 32 vCPUs (Intel Xeon).", "r²SCAN+rVV10 single point with independent-particle optics (80 atoms, 30 k-points, 289 bands, k·p interpolation between the k-points): 77 s on 16 vCPUs (AMD EPYC).", "r²SCAN+rVV10 single point with independent-particle optics (80 atoms, 30 k-points, 1 k-point for the optics, 122 empty bands): 1.8 min on 16 vCPUs (Intel Xeon).", "Together these used 86 vCPU-minutes."]}}